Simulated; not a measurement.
{"formula": "BiSbO4", "space_group": "C2/c", "property": "the electronic and static permittivities, Born charges and optical vibrations at Γ", "method": {"name": "the dielectric response, starting from the crystal as relaxed in r²SCAN+D4", "program": "our DFT code", "run_in": "r²SCAN+D4", "as_run": ["Our DFT code calculated the response to a field by perturbation theory in r²SCAN, and the vibrations at Γ from displacements in r²SCAN+D4, for the relaxed crystal."], "by_quantity": ["birefringence: r²SCAN, of the electrons alone, at long wavelengths; in size", "electronic permittivity: r²SCAN", "refractive index: r²SCAN, of the electrons alone, at long wavelengths"], "in_general": "Perturbation theory gives the electronic permittivity and, except in most magnets, the Born charges. Where it can't take the ground state's functional, another stands in. Harmonic vibrations give the ions' part. Against measurements, r²SCAN's electronic permittivity was typically 5% off (HSE06's 2%), at worst 31% high or 66% low, and the top frequency 3%. Across 120 crystals, r²SCAN's static permittivity was typically 4% off below 20, and 21% above. Our DFT code gives the electrons' response and force constants. A repeat uses VASP. Our own scripts take slopes where runs give only forces or Berry phases, impose symmetry and sum rules, find the modes, and apply Gonze and Lee's formulas."}, "notes": ["Our DFT code calculated the response to a field by perturbation theory in r²SCAN, and the vibrations at Γ from displacements in r²SCAN+D4, for the relaxed crystal."], "structure": {"cell": {"a": 12.02, "b": 4.905, "c": 5.472, "beta": 105.49}, "sites": [["Bi", "4e", 0, 0.2403, 0.25], ["Sb", "4c", 0.25, 0.25, 0], ["O", "8f", 0.096, 0.0929, 0.9619], ["O", "8f", 0.1877, 0.4536, 0.6762]], "relaxed_in": "r²SCAN+D4", "starting_structure": "a measured one from the Crystallography Open Database"}, "values": {"electronic_permittivity": "4.97 (in r²SCAN)", "static_permittivity": 20.1, "refractive_index": "2.229 (in r²SCAN)", "birefringence": "0.106 (in r²SCAN)", "lowest_optical_vibration_at_Γ_in_cm⁻¹": 60, "highest_vibration_at_Γ_without_the_longitudinal_shift_in_cm⁻¹": 779, "highest_vibration_at_Γ_with_the_longitudinal_shift_in_cm⁻¹": 779}, "notes_on_the_results": {"notes": ["Electronic permittivity ε∞, with the ions held: 4.76 along b, and from 4.92 to 5.23 in the plane of a and c, with a mean of 4.97. Well below the gap and above the vibrations, the mean gives a refractive index of 2.229, and the birefringence is 0.106.", "Born charges in e, as means over directions: Bi +4.45 (principal values +4.11, +4.29 and +4.95), Sb +5.29 (principal values +4.61, +5.51 and +5.75), O1 −2.49 (principal values −3.37, −2.81 and −1.30), O2 −2.38 (principal values −3.14, −2.22 and −1.77).", "Static permittivity, with the ions free and the cell held: 14.7 along b, and from 20.2 to 25.4 in the plane of a and c, with a mean of 20.1. Of the 15.1 that the ions add to the mean, 3.69 comes from the vibration at 156 cm⁻¹ (kinetic energy 42% O, 37% Bi and 20% Sb), 2.70 from that at 78 cm⁻¹ (44% Bi, 39% Sb and 17% O) and 2.17 from that at 258 cm⁻¹ (80% O and 20% Sb). The polar vibrations' mean frequency, weighted by what each adds and taken over inverse squares, is 145 cm⁻¹.", "Optical vibrations at Γ, without the longitudinal shift, run from 60 to 779 cm⁻¹, and number 33. The lowest one's kinetic energy is 99% Bi, and the highest one's 100% O. With the field that a long polar wave brings, the polar vibrations reach 756 cm⁻¹ at most, so the highest frequency is still the 779 of one that isn't polar."]}, "run_times": {"this_calculation": ["Our DFT code, r²SCAN+D4 finite-difference Γ-point phonons with their ground state (12 atoms, 60 k-points): 48 s on 16 vCPUs (Intel Xeon).", "Our DFT code, r²SCAN DFPT permittivity and Born charges with their ground state (12 atoms, 60 k-points, 60-point k-mesh for the density and further k-points of its own for the field's response): 13 s on 16 vCPUs (Intel Xeon).", "Together these used 16 vCPU-minutes."]}}